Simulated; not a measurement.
{"layers_of": "Ni", "formula": "Ni", "series": "Only the coverage changes.", "face": "NiSi₂(111)", "about": "Part of a network of reactions for the thermal atomic layer deposition of NiSi2 on itself. The slab was cut from the crystal at rev-vdW-DF2's lattice (a = 5.437 Å), and is 10.9 Å thick, with its lowest 50% of atoms held and Si outermost. In rev-vdW-DF2 it had the lowest surface energy of 18 endings of 9 low-index faces that aren't polar, each in its smallest cell, at chemical potentials midway between those of the film's equilibria with its two neighbouring solids. In rev-vdW-DF2's tests of this slab with Cl, CO and an adatom, a finer k-mesh than the energies' moved an energy of adsorption by up to 0.02 eV (2.5%), a wider cell (where the site was the same) by 0.009 eV (1.1%), and more held layers by 0.01 eV (1.2%), where the percentages are of those energies' mean size.", "method": "Plane-wave PAW DFT in our DFT code. rev-vdW-DF2 made the structures and vibrations, from starts that learned potentials proposed, and r²SCAN+rVV10, optB88-vdW and RPBE are single points on those structures. optB88-vdW is close kin to rev-vdW-DF2, so their agreement shows little. RPBE has no dispersion, so it binds large fragments too weakly, to the slab and to each other. A star marks what is adsorbed. Energies are electronic, with no zero-point energy unless they say so. PET-MAD ran with D3 dispersion. The slab is Ni36Si72, with its lowest 54 atoms held, in a cell of 1.15 nm² by 27.5 Å, with a dipole correction. Its k-mesh is 2×2 shifted for structures and 3×3 shifted for energies, which are extrapolated from a Gaussian smearing of 0.2 eV. Each energy had a search for lower electronic states. rev-vdW-DF2's also tested for a magnet, and the other methods have spin only where it found one. But r²SCAN+rVV10, which favours magnets, was tried with spin on this layer in any case. Each layer is the lowest that was found with every copy whole and touching the slab, and with no atom of the slab over about 1.8 Å from its site. It has to repeat with the cell, so an order that doesn't fit is missed. Copies may not come within bonding distance, of about 1.25 single bonds, except by metal, Si or B atoms, or as bare P. Nothing here tests a layer against breaking up, or against a compound of the film.", "known_errors": ["Against 9 binding energies of H, O and small molecules on Ru, Rh and Ir, derived from measurements, the mean absolute error was 0.33 eV (29% of the mean size) in rev-vdW-DF2, 0.49 (43%) in r²SCAN+rVV10, 0.33 (29%) in optB88-vdW and 0.29 (25%) in RPBE. In rev-vdW-DF2, all of them were too strong. RPBE's error is mostly that of NH₃ and two alkanes, which it binds too weakly or not at all. In rev-vdW-DF2, 7 differences between them of over 0.2 eV (0.61 on average) were 25% off, and 100% had the right sign. So rev-vdW-DF2 missed our pass mark (0.2 eV and 25%, with differences under 50% off and 85% right in sign). Trends between faces are barely tested. No measured case had a halogen, a precursor or a large ligand, or was on Mo or a compound.", "Against the 7 densest layers seen in vacuum on Ru and Rh, the mean absolute error was 0.10 of a layer (17% of the mean size) in rev-vdW-DF2, 0.14 (23%) in r²SCAN+rVV10, 0.10 (17%) in optB88-vdW and 0.08 (14%) in RPBE. Ours end where one more molecule binds by under 30 kT, partly at assumed temperatures, and Cl's and Br's were 56% and 31% too dense in rev-vdW-DF2, though slow sticking may limit the measured ones. Against 2 measured falls of binding with coverage on Ru, the mean absolute error was 0.18 eV (41% of the mean size) in rev-vdW-DF2, 0.15 (34%) in r²SCAN+rVV10, 0.18 (40%) in optB88-vdW and 0.07 (16%) in RPBE. So rev-vdW-DF2 met our pass mark (20% in the layers, and 0.2 eV and 50% in the falls). No measured case was of a large ligand, or on Mo or a compound.", "For 42 random fragments and faces, a search twice as long from another seed differed by 0.010 eV a copy on average over 216 counts (4% of their mean change with coverage), and 0.24 at worst, where no atom of the slab had moved by over 0.8 Å. Where one had, it was 0.037 eV a copy on average over 69 counts (11% of their mean change with coverage), and 0.23 at worst.", "In 54 random cases with no spin in the narrower cells, VASP's r²SCAN+rVV10 gave the changes in a copy's mean energy with coverage within 0.011 eV of this program's on average (2.4% of their mean size), and 0.05 eV at worst."], "search": "At each count the learned potential PET-MAD began 64 to 112 relaxations, of ordered and random arrangements and of changes to the lowest. Another learned potential also ranked the lowest, with short anneals. DFT relaxed up to 4 of each count, and a lower one may exist.", "reaction": "Ni(solid) → Ni*", "how_to_read": "A further copy's energy is the mean for those added since the row before. Structures have z from the clean slab's highest atom. Only the last listed copy vibrates, with everything else still, and it needn't be a typical one.", "clean_face_in_rev-vdW-DF2": {"sides_Å": [[11.53, 0.0], [-5.77, 9.99]], "repeats_of_its_smallest_cell": 9, "work_function_eV": 4.74, "highest_atoms_Å": "Si 0.06 2.19 -1.44; Si -1.87 5.52 -1.44; Si -3.79 8.85 -1.44; Si 3.90 2.19 -1.44; Si 1.98 5.52 -1.44; Si 0.06 8.85 -1.44; Si 7.75 2.19 -1.44; Si 5.82 5.52 -1.44; Si 3.90 8.85 -1.44; Ni 1.98 1.08 -0.72; Ni 0.06 4.41 -0.73; Ni -1.87 7.74 -0.72; Ni 5.82 1.08 -0.72; Ni 3.90 4.41 -0.72; Ni 1.98 7.74 -0.72; Ni 9.67 1.08 -0.72; Ni 7.75 4.41 -0.72; Ni 5.82 7.74 -0.72; Si 5.82 9.96 0.00; Si 9.67 3.30 0.00; Si 7.75 6.63 0.00; Si -1.87 9.96 0.00; Si 1.98 3.30 0.00; Si 0.06 6.63 0.00; Si 1.98 9.96 0.00; Si 5.82 3.30 0.00; Si 3.90 6.63 0.00"}, "layers": [{"copies": 1, "per_nm²": 0.9, "each_further_copy_eV": {"rev-vdW-DF2": -0.28, "r²SCAN+rVV10": -0.28, "optB88-vdW": -0.23, "RPBE": -0.4, "range": "0.17 eV, 57% of their mean size (0.05 eV without RPBE)", "signs": "agree"}, "in_rev-vdW-DF2": {"copies_by_their_bonds": {"Ni to 3 Ni and 4 Si": 1}, "bonds_to_the_slab_Å": {"Ni–Ni": "2.57", "Ni–Si": "2.20 to 2.30"}, "mean_bader_charge_e": -0.28, "work_function_eV": 4.71, "largest_move_of_a_slab_atom_Å": 0.2, "the_last_copy's_wavenumbers_cm-1": "198 198 217", "structure_Å": "Ni -3.79 8.85 0.56"}}, {"copies": 3, "per_nm²": 2.6, "each_further_copy_eV": {"rev-vdW-DF2": -0.3, "r²SCAN+rVV10": -0.34, "optB88-vdW": -0.24, "RPBE": -0.43, "range": "0.19 eV, 58% of their mean size (0.10 eV without RPBE)", "signs": "agree"}, "mean_of_all_copies_eV": {"rev-vdW-DF2": -0.3, "r²SCAN+rVV10": -0.32, "optB88-vdW": -0.24, "RPBE": -0.42}, "in_rev-vdW-DF2": {"copies_by_their_bonds": {"Ni to 3 Ni and 4 Si": 3}, "bonds_to_the_slab_Å": {"Ni–Ni": "2.57", "Ni–Si": "2.20 to 2.31"}, "to_the_nearest_other_copy_Å": "6.66", "mean_bader_charge_e": -0.27, "work_function_eV": 4.6, "largest_move_of_a_slab_atom_Å": 0.16, "the_last_copy's_wavenumbers_cm-1": "194 194 219", "structure_Å": "Ni 3.90 8.85 0.60; Ni -1.87 5.52 0.60; Ni 3.90 2.19 0.60"}}, {"copies": 6, "per_nm²": 5.2, "each_further_copy_eV": {"rev-vdW-DF2": -0.11, "r²SCAN+rVV10": -0.02, "optB88-vdW": -0.1, "RPBE": -0.14, "range": "0.12 eV, of values near zero (0.09 eV without RPBE)", "signs": "too near zero to tell"}, "mean_of_all_copies_eV": {"rev-vdW-DF2": -0.2, "r²SCAN+rVV10": -0.17, "optB88-vdW": -0.17, "RPBE": -0.28}, "in_rev-vdW-DF2": {"copies_by_their_bonds": {"Ni to 3 Ni and 4 Si": 6}, "bonds_to_the_slab_Å": {"Ni–Ni": "2.55 to 2.58", "Ni–Si": "2.19 to 2.27"}, "to_the_nearest_other_copy_Å": "3.78 to 3.88", "mean_bader_charge_e": -0.41, "work_function_eV": 4.65, "largest_move_of_a_slab_atom_Å": 0.48, "the_last_copy's_wavenumbers_cm-1": "202 217 218", "structure_Å": "Ni 5.86 5.55 0.65; Ni 3.89 8.89 0.60; Ni 3.89 2.13 0.65; Ni 0.01 2.18 0.60; Ni 1.91 5.55 0.65; Ni 7.77 2.18 0.60"}}, {"copies": 9, "per_nm²": 7.8, "mean_of_all_copies_eV": {"rev-vdW-DF2": -0.22, "r²SCAN+rVV10": -0.14, "optB88-vdW": -0.23, "RPBE": -0.29}, "in_rev-vdW-DF2": {"copies_by_their_bonds": {"Ni to 3 Ni and 4 Si": 7, "Ni to 1 Ni and 3 Si": 2}, "bonds_to_the_slab_Å": {"Ni–Ni": "2.47 to 2.77", "Ni–Si": "2.18 to 2.40"}, "to_the_nearest_other_copy_Å": "2.48 to 3.81", "contacts_of_bonding_length_between_copies": {"Ni–Ni": 6}, "mean_bader_charge_e": -0.38, "work_function_eV": 4.92, "largest_move_of_a_slab_atom_Å": 1.38, "the_last_copy_is_bonded": "Ni to 1 Ni and 3 Si", "the_last_copy's_wavenumbers_cm-1": "177 211 224", "structure_Å": "Ni -0.05 8.92 0.64; Ni 5.81 5.67 0.70; Ni 3.94 8.81 0.66; Ni 3.93 2.14 0.65; Ni 0.05 2.22 0.67; Ni 1.90 7.76 1.66; Ni 1.97 5.51 0.62; Ni 7.68 2.18 0.65; Ni 3.90 4.40 1.71"}}, {"copies": 12, "per_nm²": 10.4, "mean_of_all_copies_eV": {"rev-vdW-DF2": -0.26, "r²SCAN+rVV10": -0.19, "optB88-vdW": -0.28, "RPBE": -0.32}, "in_rev-vdW-DF2": {"copies_by_their_bonds": {"Ni to 3 Ni and 4 Si": 9, "Ni to 1 Ni and 3 Si": 3}, "bonds_to_the_slab_Å": {"Ni–Ni": "2.54 to 2.71", "Ni–Si": "2.19 to 2.32"}, "to_the_nearest_other_copy_Å": "2.45 to 3.84", "contacts_of_bonding_length_between_copies": {"Ni–Ni": 9}, "mean_bader_charge_e": -0.41, "work_function_eV": 4.96, "largest_move_of_a_slab_atom_Å": 1.31, "the_last_copy_is_bonded": "Ni to 3 Ni and 4 Si", "the_last_copy's_wavenumbers_cm-1": "200 220 231", "structure_Å": "Ni 0.06 8.89 0.64; Ni 5.79 5.54 0.71; Ni 3.86 8.87 0.71; Ni 3.90 2.23 0.64; Ni 0.06 2.24 0.69; Ni 5.79 1.10 1.77; Ni 1.94 7.76 1.77; Ni 1.98 5.56 0.64; Ni 7.71 2.21 0.71; Ni 3.87 4.43 1.77; Ni -3.78 8.90 0.69; Ni -1.86 5.57 0.69"}}, {"copies": 15, "per_nm²": 13.0, "mean_of_all_copies_eV": {"rev-vdW-DF2": -0.29, "r²SCAN+rVV10": -0.2, "optB88-vdW": -0.32, "RPBE": -0.35}, "in_rev-vdW-DF2": {"copies_by_their_bonds": {"Ni to 3 Ni and 4 Si": 9, "Ni to 1 Ni and 3 Si": 6}, "bonds_to_the_slab_Å": {"Ni–Ni": "2.52 to 2.70", "Ni–Si": "2.22 to 2.31"}, "to_the_nearest_other_copy_Å": "2.52", "contacts_of_bonding_length_between_copies": {"Ni–Ni": 18}, "mean_bader_charge_e": -0.36, "work_function_eV": 5.04, "largest_move_of_a_slab_atom_Å": 1.23, "the_last_copy_is_bonded": "Ni to 1 Ni and 3 Si", "the_last_copy's_wavenumbers_cm-1": "169 219 220", "structure_Å": "Ni 0.02 8.99 0.73; Ni -1.82 5.49 0.73; Ni 3.95 8.82 0.73; Ni 7.60 2.15 0.73; Ni 1.84 5.48 0.73; Ni -3.93 8.81 0.73; Ni 0.02 2.33 0.73; Ni 5.78 5.66 0.73; Ni 3.95 2.16 0.73; Ni 1.93 7.76 1.80; Ni 9.63 1.11 1.80; Ni 3.86 4.44 1.80; Ni -1.91 7.77 1.80; Ni 1.93 1.10 1.80; Ni 7.70 4.43 1.80"}}, {"copies": 18, "per_nm²": 15.6, "mean_of_all_copies_eV": {"rev-vdW-DF2": -0.3, "r²SCAN+rVV10": -0.22, "optB88-vdW": -0.32, "RPBE": -0.36}, "in_rev-vdW-DF2": {"copies_by_their_bonds": {"Ni to 3 Ni and 4 Si": 9, "Ni to 1 Ni and 3 Si": 9}, "bonds_to_the_slab_Å": {"Ni–Ni": "2.57 to 2.66", "Ni–Si": "2.22 to 2.29"}, "to_the_nearest_other_copy_Å": "2.49", "contacts_of_bonding_length_between_copies": {"Ni–Ni": 27}, "mean_bader_charge_e": -0.31, "work_function_eV": 4.96, "largest_move_of_a_slab_atom_Å": 1.31, "the_last_copy_is_bonded": "Ni to 1 Ni and 3 Si", "the_last_copy's_wavenumbers_cm-1": "162 212 213", "structure_Å": "Ni 0.01 8.87 0.73; Ni -1.91 5.54 0.73; Ni 3.85 8.87 0.73; Ni 7.70 2.21 0.73; Ni 1.93 5.54 0.73; Ni -3.83 8.87 0.73; Ni 0.01 2.22 0.73; Ni 5.78 5.54 0.73; Ni 3.85 2.21 0.73; Ni 1.93 7.76 1.85; Ni 0.01 4.44 1.85; Ni 5.78 7.77 1.85; Ni 9.63 1.10 1.85; Ni 3.86 4.43 1.85; Ni -1.91 7.76 1.85; Ni 1.93 1.10 1.85; Ni 7.70 4.43 1.85; Ni 5.78 1.11 1.85"}}, {"copies": 19, "per_nm²": 16.5, "mean_of_all_copies_eV": {"rev-vdW-DF2": -0.25, "r²SCAN+rVV10": -0.17, "optB88-vdW": -0.27, "RPBE": -0.31}, "in_rev-vdW-DF2": {"copies_by_their_bonds": {"Ni to 3 Ni and 4 Si": 9, "Ni to 1 Ni and 3 Si": 9, "Ni to 3 Si": 1}, "bonds_to_the_slab_Å": {"Ni–Ni": "2.56 to 2.67", "Ni–Si": "2.17 to 2.73"}, "to_the_nearest_other_copy_Å": "2.30 to 2.49", "contacts_of_bonding_length_between_copies": {"Ni–Ni": 31}, "mean_bader_charge_e": -0.3, "work_function_eV": 4.85, "largest_move_of_a_slab_atom_Å": 1.39, "the_last_copy_is_bonded": "Ni to 3 Si", "the_last_copy's_wavenumbers_cm-1": "129 129 209", "structure_Å": "Ni -3.83 8.87 0.73; Ni 3.85 8.85 0.75; Ni 7.70 2.21 0.73; Ni 0.01 8.87 0.74; Ni 1.94 5.54 0.62; Ni 3.84 2.22 0.75; Ni 5.76 5.55 0.75; Ni -1.90 5.55 0.74; Ni 1.93 7.74 1.88; Ni -1.92 7.77 1.86; Ni 0.02 2.23 0.75; Ni 0.03 4.45 1.88; Ni 1.93 1.09 1.87; Ni 5.79 7.77 1.87; Ni 9.62 1.10 1.85; Ni 5.78 1.11 1.85; Ni 7.70 4.43 1.85; Ni 3.84 4.44 1.88; Ni 1.94 5.54 2.92"}}, {"copies": 21, "per_nm²": 18.2, "mean_of_all_copies_eV": {"rev-vdW-DF2": -0.17, "r²SCAN+rVV10": -0.08, "optB88-vdW": -0.18, "RPBE": -0.23}, "in_rev-vdW-DF2": {"copies_by_their_bonds": {"Ni to 3 Ni and 4 Si": 9, "Ni to 1 Ni and 3 Si": 9, "Ni to 2 Si": 2, "Ni to 1 Si": 1}, "bonds_to_the_slab_Å": {"Ni–Ni": "2.53 to 2.71", "Ni–Si": "2.18 to 2.62"}, "to_the_nearest_other_copy_Å": "2.31 to 2.48", "contacts_of_bonding_length_between_copies": {"Ni–Ni": 39}, "mean_bader_charge_e": -0.27, "work_function_eV": 4.77, "largest_move_of_a_slab_atom_Å": 1.72, "the_last_copy_is_bonded": "Ni to 1 Si", "the_last_copy's_wavenumbers_cm-1": "126 182 205", "structure_Å": "Ni 0.05 2.19 0.74; Ni 1.89 5.52 0.73; Ni -1.91 7.79 1.87; Ni 1.94 7.74 1.84; Ni 3.86 4.55 1.90; Ni 1.95 1.09 1.84; Ni 9.60 1.16 1.87; Ni 7.78 4.37 1.87; Ni 7.63 2.18 2.94; Ni 7.64 2.21 0.64; Ni 3.91 2.30 0.79; Ni 0.03 8.89 0.74; Ni 5.88 5.46 2.97; Ni -3.88 8.81 0.77; Ni 5.87 5.47 0.63; Ni 5.75 1.09 1.90; Ni 5.70 7.70 1.89; Ni 3.83 8.94 0.76; Ni -1.94 5.59 0.74; Ni -0.01 4.43 1.85; Ni 3.77 6.71 2.91"}}, {"copies": 27, "per_nm²": 23.4, "mean_of_all_copies_eV": {"rev-vdW-DF2": -0.02, "r²SCAN+rVV10": 0.07, "optB88-vdW": -0.03, "RPBE": -0.07}, "in_rev-vdW-DF2": {"copies_by_their_bonds": {"Ni to 3 Ni and 4 Si": 9, "Ni to 1 Ni and 3 Si": 9, "Ni to 1 Si": 8, "Ni to 2 Si": 1}, "bonds_to_the_slab_Å": {"Ni–Ni": "2.51 to 2.76", "Ni–Si": "2.18 to 2.56"}, "to_the_nearest_other_copy_Å": "2.33 to 2.50", "contacts_of_bonding_length_between_copies": {"Ni–Ni": 65}, "mean_bader_charge_e": -0.23, "work_function_eV": 4.83, "largest_move_of_a_slab_atom_Å": 1.7, "the_last_copy_is_bonded": "Ni to 1 Si", "the_last_copy's_wavenumbers_cm-1": "156 172 220", "structure_Å": "Ni 3.81 8.87 0.84; Ni 0.02 9.04 0.65; Ni -3.78 8.87 0.84; Ni 0.02 9.06 2.99; Ni 5.78 7.69 2.05; Ni 1.83 7.76 1.91; Ni 1.93 1.14 1.91; Ni 9.64 1.13 1.91; Ni 5.78 1.32 2.02; Ni 0.02 2.18 0.78; Ni 7.70 2.08 0.70; Ni 3.86 2.08 0.69; Ni 1.77 3.30 2.93; Ni -1.76 3.29 2.93; Ni 5.78 3.76 3.03; Ni -2.18 5.67 3.06; Ni 6.97 5.91 3.36; Ni 2.22 5.68 3.07; Ni 3.79 4.29 1.82; Ni 0.01 4.52 1.91; Ni 7.77 4.29 1.82; Ni -1.93 5.56 0.63; Ni 5.78 5.56 0.80; Ni 1.96 5.55 0.64; Ni 0.02 6.65 3.16; Ni -1.80 7.76 1.91; Ni 4.60 5.91 3.36"}}], "denser_layers": "The search stopped at our limit of 24 copies a nm². The last rows may lie past any real saturation.", "unevenness": "In rev-vdW-DF2 these counts lie above patches of a thinner and a denser layer: 6 (0.58 eV a cell), 9 (0.74 eV a cell), 12 (0.46 eV a cell). Either the copies gather into islands, or the denser layer rebuilds the face, or the cell or the search missed a lower arrangement.", "whether_the_methods_agree_on_further_copies": {"margin_eV": 0.05, "on_each_member's_sign": {"agree": 2, "disagree": 0, "too_close_to_tell": 1}, "on_each_pair's_order": {"agree": 2, "disagree": 0, "too_close_to_tell": 1}}, "doubts": ["Some of these results are doubtful; see the notes after them."], "notes_on_the_results": {"doubts": ["The layer of 21 has a moment in r²SCAN+rVV10 that differs from rev-vdW-DF2's by over 2 μB, so that energy may include the slab's own magnetism.", "The layer of 27 has a moment in r²SCAN+rVV10 that differs from rev-vdW-DF2's by over 2 μB, so that energy may include the slab's own magnetism.", "With 9, 12, 15, 18, 19, 21, 27 in the cell, atoms of the slab move by up to 1.7 Å, which the listed structures don't show. So those energies include a lifting of atoms or a rebuilding of the face, which wasn't searched for itself. They can lie several eV a cell above the lowest, so no further copy's energy is listed between such a row and the next."]}, "run_times": ["a search for a fragment's layers with the learned potential PET-MAD (135 atoms): 3,081 s on 16 vCPUs (AMD EPYC).", "anneals by molecular dynamics, and relaxations with a learned potential, and not DFT, 10 runs (109 to 135 atoms): 42 to 106 s each on one shared H100.", "relaxations with a learned potential, and not DFT, 10 runs (109 to 135 atoms): 1 to 2 s each on one shared H100.", "rev-vdW-DF2 relaxation of a slab in our DFT code, 34 runs (108 to 135 atoms): 33 to 651 s each on 16 vCPUs (AMD EPYC, Intel Xeon).", "rev-vdW-DF2 single point on a slab in our DFT code, with a search for lower electronic states, 12 runs (108 to 135 atoms): 26 to 912 s each on 16 vCPUs (AMD EPYC, Intel Xeon).", "r²SCAN+rVV10 single point on a slab in our DFT code, with a search for lower electronic states, 11 runs (108 to 135 atoms): 128 to 357 s each on 16 vCPUs (AMD EPYC).", "optB88-vdW single point on a slab in our DFT code, with a search for lower electronic states, 11 runs (108 to 135 atoms): 47 to 97 s each on 16 vCPUs (AMD EPYC).", "RPBE single point on a slab in our DFT code, with a search for lower electronic states, 11 runs (108 to 135 atoms): 45 to 85 s each on 16 vCPUs (AMD EPYC).", "r²SCAN+rVV10 single point on a slab in our DFT code, with a search for lower electronic states, 10 runs (109 to 135 atoms): 201 to 1,074 s each on 32 vCPUs (AMD EPYC, Intel Xeon).", "rev-vdW-DF2 force constants of an adsorbate by finite differences in our DFT code, 10 runs (109 to 135 atoms): 136 to 201 s each on 16 vCPUs (AMD EPYC)."]}